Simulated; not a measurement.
{"formula": "Ba3Au4In4", "space_group": "Immm", "property": "Bader charges", "method": {"name": "r²SCAN, with Bader's analysis of the density", "program": "our DFT code", "known_error": "In our tests on over 100 crystals, our DFT code's and VASP's mean charges of an element differed by 0.01 e in the median, and by about 0.3 e at most, in perchlorates, where our DFT code's match a calculation with all the electrons."}, "notes": ["Sites are numbered by element in the order of the structure's list, and are given only where an element's atoms differ by 0.05 e or more.", "A Bader charge is not an oxidation state: in a salt it's usually smaller, and in an alloy it also counts how the atoms share the space.", "Our own script averages the atoms' charges, and gives any maximum of the density on a bond between two like atoms of a non-metal or metalloid to those atoms.", "Electrons between the atoms, as in an electride, count as an atom's unless the density has a maximum there.", "The values leave out spin–orbit coupling."], "values": {"mean_charges_e": {"Ba": 1.26, "Au": -1.14, "In": 0.2}, "charges_of_unlike_sites_e": {"Ba1": 1.31, "Ba2": 1.23, "Au1": -1.1, "Au2": -1.18}, "mean_basin_volumes_Å3": {"Ba": 26.8, "Au": 30.9, "In": 24.3}}, "structure": {"cell": {"a": 4.656, "b": 8.087, "c": 16.004}, "sites": [["Ba", "2a", 0, 0, 0], ["Ba", "4j", 0.5, 0, 0.3812], ["Au", "4h", 0, 0.2025, 0.5], ["Au", "4i", 0, 0, 0.2206], ["In", "8l", 0, 0.3076, 0.324]], "relaxed_in": "r²SCAN", "starting_structure": "a calculated one from the Alexandria database"}, "ground_state": {"method": "r²SCAN", "program": "our DFT code", "energy_above_hull_meV_per_atom": 13, "magnetic_order": "none"}, "run_times": {"this_property": ["Our DFT code, r²SCAN single point with Bader charges (11 atoms, 288 k-points): 45 s on 4 vCPUs (AMD EPYC)."]}}